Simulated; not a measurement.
{"property": "core-level binding energies and their shifts (XPS)", "surface": "Ru(0001), with a quarter layer of O in hcp hollows (2×2)", "species": "SiH2Cl2 (dichlorosilane), adsorbed whole. 1 of its Cl is bonded to 1 Ru of the surface.", "structure_from": "r²SCAN+rVV10 in our DFT code relaxed it, after a search with a learned potential. It's the lowest structure found in which the adsorbate stays whole, but the search also met a lower product of a reaction. In that functional it lies at -0.83 eV from the clean slab and the free adsorbate.", "series": ["Core levels after adsorption of the chlorosilanes on Ru(0001), with a quarter layer of O in hcp hollows (2×2), changing the number of Cl", "Core levels after adsorption of the disubstituted silanes, SiH2X2, on Ru(0001), with a quarter layer of O in hcp hollows (2×2), changing the group X", "Core levels after adsorption of SiH2Cl2 on metals with adsorbed O, changing the metal, with its usual cover of O", "Core levels after adsorption of SiH2Cl2 on the metals, nitrides and oxides that meet in selective deposition, changing the surface", "Core levels after adsorption of SiH2Cl2 on Ru(0001), changing how the surface is ended"], "slab": "The slab was cut from the bulk crystal, with 4 atomic layers. The lowest 2 are held at the bulk's places. Here its cell has 64 Ru, 4 O, Si, 2 H and 2 Cl in all, on 1.01 nm², which makes 0.99 of the added species per nm².", "definition": "A binding energy is the energy that takes one electron out of that atom's core shell, with the other electrons relaxed and the nuclei held, as in the main line of an X-ray photoelectron spectrum (XPS). It counts from the Fermi level. For a shift from a gas, the clean face's work function is added. A shift is this line less the other, so that a positive one is a higher binding energy. Its initial-state part is the change in the depth of the shell's Kohn–Sham level without a hole, and its final-state part is the rest, which is negative where the hole is better screened. Satellites, multiplets and vibrations are left out.", "method": "Plane-wave PAW DFT in VASP 6.6.1, in r²SCAN, RPBE and PBEsol, all on that one structure, with a cutoff of 450 eV, real-space projectors, Gaussian smearing of 0.15 eV, a shifted 3×3 mesh, and the Coulomb kernel cut off across the vacuum. The PAW files are Ru, O, Si_GW, H and Cl_GW. Each energy is the difference of two self-consistent total energies, with and without the hole (ΔSCF). The hole is spherical and has no spin, and the rest of the core is frozen. The runs have no spin. The electron goes to the Fermi level. Our own classical correction, for a charge and its mirror image with the calculated dipole, takes out the repulsion of the hole's periodic images. Charges are Bader's, from critic2, and count the hole's own. They're only a rough guide to a shift, since a hole makes its atom's basin swell, and the border between two atoms of one element moves easily. So a species' gain of Bader electrons overstates what the hole draws from the slab, most of all where its atom is bonded to the surface. A bond here is a distance within about 0.4 Å of the sum of two covalent radii.", "scale": "The calculation gives only differences, so each functional is made to match one measured line of each element, which no shift depends on: Si 2p3/2 at 107.1 eV in SiH4 gas (our estimate from the 107.3 eV that Ozaki et al., 2016 give for Si 2p, which we take for the doublet's centre); Cl 2p3/2 at 207.39 eV in HCl gas (as given by Beach, 1985); Ru 3d5/2 at 280 eV from the Fermi level in ruthenium (as given by the X-Ray Data Booklet).", "known_errors": "Our lab check was on faces of metals, clean and with atoms or small molecules. r²SCAN missed 19 measured shifts of the substrate's own top atoms by 0.07 eV on average, or 20% of their mean size (RPBE by 0.06 eV and PBEsol by 0.06 eV), and by 0.1 at most, and had the right sign in 15 of the 15 of 0.2 eV or more. It missed 34 binding energies by 0.20 eV on average, or 0.05% (RPBE by 0.26 eV and PBEsol by 0.27 eV), and by 0.7 at most. In a change of those from one species or surface to another it missed by 0.29 eV, or 23% of the changes' mean size. That met our own marks. It had no case like this one, with such a species on this sort of substrate, so these values' errors may be larger. On the molecules by which we chose the PAW files, r²SCAN's shifts differed on average from those of all-electron PySCF, whose whole core relaxes, by 0.18 eV for Si (7%; 6 molecules; 0.11 eV in the final-state part alone), 0.09 eV for Cl (3%; 7 molecules; 0.03 eV in the final-state part alone) and 0.34 eV for Ru (5%; 3 molecules; 0.07 eV in the final-state part alone). In tests on Al, Cu or Ru, a line moved by 0.02 eV on average and 0.07 at most with the holes twice as far apart, at the same coverage (6 holes, in PBEsol); by 0.01 eV on average and 0.02 at most with a finer k-mesh (6 holes, in PBEsol); by 0.04 eV on average and 0.14 at most with a cutoff of 600 eV and exact projectors (6 holes, in r²SCAN). At the top of a tall species the holes' distance moved one by 0.11 eV. No thicker slab of a metal was tested. No shift of a surface species from a free molecule was checked against measurements, and such a one also has the error of the face's vacuum level. The lines are for this coverage, and include the field of the species in the other cells. In three PBEsol tests outside metals, a quarter of the coverage moved a line by 0.14 to 0.37 eV, or 14 to 27% of the species' change to the vacuum level. A line also depends on its structure: bonds 0.02 Å shorter moved one molecule's Hf 4f by 0.22 eV.", "substrate": {"about": "Its own lines are of a hole in a supercell of 96 atoms of the bulk crystal, at the slab's calculated lattice. The scales' crystals have lattices of their own, so even a pure metal's line can differ a little from the one that sets its scale.", "binding_energy_eV": {"Ru 3d5/2": {"r²SCAN": 279.99, "RPBE": 280.0, "PBEsol": 279.99}}, "clean_face's_work_function_eV": {"r²SCAN": 5.21, "RPBE": 5.02, "PBEsol": 5.3}, "work_function_with_the_species_in_r²SCAN_eV": 4.9}, "lines": [{"line": "Si 2p3/2", "atom": "Si1", "which_is": "Si in SiH2Cl2, bonded to 2 H and 2 Cl", "atoms_like_it_with_itself": 1, "bond_lengths_ang": {"H": [1.47, 1.47], "Cl": [2.04, 2.1]}, "height_over_the_clean_face's_outermost_heavy_atom_ang": 2.3, "binding_energy_eV": {"r²SCAN": 102.0, "RPBE": 101.88, "PBEsol": 101.77}, "shifts": [{"from": "free SiH2Cl2's Si bonded to 2 H and 2 Cl", "eV": {"r²SCAN": -1.64, "RPBE": -1.79, "PBEsol": -1.66}, "initial-state_part_in_r²SCAN_eV": 0.69, "final-state_part_in_r²SCAN_eV": -2.33}], "in_r²SCAN": {"bader_charge_without_and_with_the_hole_e": [2.71, 1.75], "species'_gain_of_bader_electrons_with_the_hole": 0.6, "correction_for_the_hole's_images_already_included_eV": -0.06}}, {"line": "Cl 2p3/2", "atom": "Cl2", "which_is": "Cl in SiH2Cl2, bonded to Si, and to Ru of the surface", "atoms_like_it_with_itself": 1, "bond_lengths_ang": {"Si": [2.1], "surface Ru": [2.56]}, "height_over_the_clean_face's_outermost_heavy_atom_ang": 1.4, "binding_energy_eV": {"r²SCAN": 200.0, "RPBE": 199.97, "PBEsol": 199.9}, "shifts": [{"from": "free SiH2Cl2's Cl bonded to Si", "eV": {"r²SCAN": -1.25, "RPBE": -1.39, "PBEsol": -1.26}, "initial-state_part_in_r²SCAN_eV": 1.35, "final-state_part_in_r²SCAN_eV": -2.6}], "in_r²SCAN": {"bader_charge_without_and_with_the_hole_e": [-0.7, -0.09], "species'_gain_of_bader_electrons_with_the_hole": 0.39, "correction_for_the_hole's_images_already_included_eV": -0.06}}, {"line": "Cl 2p3/2", "atom": "Cl3", "which_is": "Cl in SiH2Cl2, bonded to Si", "atoms_like_it_with_itself": 1, "bond_lengths_ang": {"Si": [2.04]}, "height_over_the_clean_face's_outermost_heavy_atom_ang": 4.3, "doubt": "With a hole in every cell the work function is under 2 eV, so the species probably draws too many electrons. In one such test, putting the holes twice as far apart cut those by 30%, and the line by 0.11 eV. The hole draws much of an electron from the slab, although it lies over 4 Å above the surface. That state may be weak in a spectrum, whose main line would then lie higher.", "binding_energy_eV": {"r²SCAN": 200.16, "RPBE": 200.13, "PBEsol": 200.0}, "shifts": [{"from": "free SiH2Cl2's Cl bonded to Si", "eV": {"r²SCAN": -1.08, "RPBE": -1.23, "PBEsol": -1.15}, "initial-state_part_in_r²SCAN_eV": 0.6, "final-state_part_in_r²SCAN_eV": -1.68}], "in_r²SCAN": {"bader_charge_without_and_with_the_hole_e": [-0.75, -0.08], "species'_gain_of_bader_electrons_with_the_hole": 0.53, "correction_for_the_hole's_images_already_included_eV": -0.32}}, {"line": "Ru 3d5/2", "atom": "Ru4", "which_is": "surface Ru bonded to 9 Ru, and to Cl of the species", "atoms_like_it_with_itself": 1, "bond_lengths_ang": {"Ru": "2.58 to 2.72", "species Cl": [2.56]}, "height_over_the_clean_face's_outermost_heavy_atom_ang": -1.2, "binding_energy_eV": {"r²SCAN": 279.59, "RPBE": 279.62, "PBEsol": 279.66}, "shifts": [{"from": "the substrate's own line", "eV": {"r²SCAN": -0.4, "RPBE": -0.37, "PBEsol": -0.33}, "initial-state_part_in_r²SCAN_eV": -0.37, "final-state_part_in_r²SCAN_eV": -0.03}], "in_r²SCAN": {"bader_charge_without_and_with_the_hole_e": [0.06, -0.22], "correction_for_the_hole's_images_already_included_eV": 0.0}}], "agreement_of_the_functionals": {"shifts_whose_sign_they_agree_on": 4, "shifts_whose_sign_they_disagree_on": 0, "their_mean_span": "0.13 eV, or 12% of the shifts' mean size"}, "clean_face's_top_atoms'_binding_energies_in_r²SCAN_eV": ["Ru bonded to O and 9 Ru, 1.1 Å deep: 280.10", "Ru bonded to 9 Ru, 1.2 Å deep: 279.49", "Ru bonded to 12 Ru, 3.2 Å deep: 280.20"], "structure": {"about": "In Å, with z along the outward normal. The atoms with lines are numbered, and the rest of the species and the slab's nearest atoms follow.", "cell_ang": [[10.788, 0.0, 0.0], [-5.394, 9.343, 0.0], [0.0, 0.0, 22.0]], "atoms": ["Si1 0.00 0.00 0.00", "Cl2 -1.65 -0.94 -0.89", "Cl3 -0.33 -0.16 2.00", "Ru4 -1.54 -0.88 -3.45", "H -0.01 1.41 -0.40", "H 1.21 -0.75 -0.37", "O 1.16 -2.46 -2.28", "O -1.55 2.23 -2.28", "Ru -1.54 -2.47 -5.49", "Ru -2.91 -0.10 -5.49", "Ru -0.17 -0.10 -5.49", "Ru -4.25 -0.80 -3.41", "Ru -0.27 -3.28 -3.42", "Ru -2.98 1.42 -3.42", "Ru 1.17 -0.80 -3.41", "Ru -0.10 1.41 -3.41", "Ru -2.81 -3.28 -3.41", "O -4.23 -2.45 -2.28"]}, "run_times": ["the ground state of a slab in VASP, in PBEsol and then RPBE and then r²SCAN (73 atoms): 2,121 s on 16 vCPUs (AMD EPYC).", "a core hole of a slab in VASP, in PBEsol and then RPBE and then r²SCAN, 4 runs (73 atoms): 1,642 to 2,311 s each on 16 vCPUs (AMD EPYC)."]}